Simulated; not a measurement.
{"formula": "BaAu2GaSi", "space_group": "P4/nmm", "property": "optical response and colour of a metal", "method": {"name": "r²SCAN", "program": "dft", "known_error": "In our tests on 21 metals, its reflectance near 633 nm missed the measured one by 4 percentage points in the median, but by 19 to 28 in copper, TiN and AuAl₂, and in an earlier test by 38 in VN."}, "notes": ["The spectrum is that of independent particles, without local fields or spin–orbit coupling. The free electrons' damping isn't calculated, but taken as 0.1 eV. The transitions between bands are smeared by 0.1 eV, and their lifetimes, which would smooth peaks and dips, are left out.", "A reflectance is a flat surface's at normal incidence, and the colour is that of its mirror reflection in daylight. They and ε are means over polarisations. The film is free-standing and has that mean ε, and the sunlight is AM1.5G. The sphere is far smaller than the wavelength, and a value for a range is a mean over photon energy.", "r²SCAN puts the filled d bands of Au too high, so any transitions from them begin too low, in a true metal by some tenths of an eV.", "The lowest plasmon is taken as the first energy at which ε₁ rises through zero with an ε₂ under 2, or under 5 if that zero is sharp. The strongest peak of energy loss can lie far higher. Over 8 eV ε₁ often grazes zero, so the plasmon can be many eV wide, and another zero could have counted. Its energy hasn't been tested against measurement."], "values": {"unscreened_plasma_energy_of_free_electrons_eV": 4.93, "least_unscreened_plasma_energy_over_polarisations_eV": 4.39, "polarisation_of_plasmon_and_onset": "across c", "lowest_plasmon_eV": 11.79, "interband_onset_eV": null, "reflectance_percent": {"450 nm": 46, "550 nm": 60, "633 nm": 60, "650 nm": 59}, "permittivity_at_633_nm": {"ε1": -5.3, "ε2": 19}, "interband_ε2": {"0.5 eV": 51, "0.75 eV": 34, "1 eV": 27, "1.25 eV": 18, "1.5 eV": 15, "2 eV": 18, "3 eV": 8.3, "5 eV": 6.2}, "plasmonic_quality_−ε1/ε2_at_633_nm": 0.28, "colour_CIELAB": {"L*": 82, "a*": -6, "b*": 12, "C*": 13}, "sunlight_absorbed_by_an_opaque_piece_percent": 38, "daylight_through_a_10_nm_film_percent": 28, "width_of_hyperbolic_range_eV": 0.0, "absorption_of_a_small_sphere_in_water_um2_per_um3": {"400 to 700 nm": 24, "700 to 1350 nm": 6.4}, "mean_interband_ε2_from_800_to_2500_nm": 27}, "structure": {"origin_choice": 2, "cell": {"a": 4.562, "c": 10.53}, "sites": [["Ba", "2c", 0.25, 0.25, 0.2475], ["Au", "2a", 0.75, 0.25, 0], ["Au", "2c", 0.25, 0.25, 0.6337], ["Ga", "2b", 0.75, 0.25, 0.5], ["Si", "2c", 0.25, 0.25, 0.8767]], "relaxed_in": "r²SCAN", "starting_structure": "a calculated one from the Open Quantum Materials Database"}, "ground_state": {"method": "r²SCAN", "program": "dft", "energy_above_hull_meV_per_atom": 21, "magnetic_order": "none"}, "notes_on_the_results": {"notes": ["The free electrons' plasma energy is 4.93 eV (5.2 across c and 4.4 along c). The plasmon is given for light polarised across c, where the crystal conducts best. That polarisation's ε₁ first rises through zero at 1.49 eV, but with an ε₂ of 17 that is too damped to count as a plasmon. The lowest zero that is sharp, or has little loss, is the plasmon at 11.79 eV. By axis, the lowest plasmons are: none under 8 eV (a zero at 1.49 eV is too damped) across c and 2.79 eV along c.", "Up to 8 eV, the mean ε₂ of the transitions between bands has a local peak of 20 at 1.8 eV. For light polarised across c, the ε₂ of the transitions between bands is already over 1 at 0.3 eV, the lowest energy that is looked at, so no onset is given. A clear window, in which it stays under 1 just above the plasmon, is looked for only where the plasmon lies under 5 eV.", "At 633 nm, depending on the polarisation, it reflects 59% across c and 62% along c, a contrast of 3 points.", "Between 0.5 and 5 eV, a small sphere of it in water absorbs with its most prominent peak at 2.64 eV, where its cross-section for each volume is 42 μm² per μm³ and ε is −2.6 + 3.4i for the polarisation that absorbs most. By 5 eV that cross-section has risen further, to 61. The sphere's plasmon needs ε₁ near −3.5 and a small ε₂.", "From 2.80 eV to 4.77 eV, ε₁ is negative for one polarisation and positive for another, and that is the widest of several such stretches. But to count as hyperbolic it has to be larger in size than ε₂ in both, and no such range is 0.05 eV wide. Within that stretch it comes nearest at 3.12 eV, where ε is −4.5 + 8.8i across c and 3.2 + 5.9i along c."]}, "run_times": {"this_property": ["r²SCAN single point with independent-particle optics (10 atoms, 256 k-points, 128-point k-mesh for the optics, 141 bands, k·p interpolation between the k-points): 1.8 min on 4 vCPUs (AMD EPYC)."]}}